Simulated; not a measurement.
{"formula": "TiFeAl2", "space_group": "P4/mmm", "property": "magnetic ground state among collinear orders", "method": {"name": "r²SCAN", "program": "dft", "known_error": "On metals of V to Ni other than oxides and halides in our tests, it told rightly whether a magnet has a net moment or is an antiferromagnet in 82 of 96, made strong magnets' net moments 14% too large on average, and gave moments to 13 of 22 that have no magnetic order. Its competing phases and elements may have used any of our builds. Put on one zero, their energies agreed within 0.13 meV per atom in nine of ten, but about one magnetic run in fifty ended in another state."}, "notes": ["The moments are spins alone, and a site's is that within a sphere whose radius is about 0.4 of its atom's shortest bond.", "r²SCAN puts the magnetic metals Cr, Fe and Co too low in energy beside many of their compounds, so one that has been made can seem unstable, most of all where that element is among its competing phases.", "Plain r²SCAN's moments in the antiferromagnetic metals that we tested were about right where the measured ones are large, but 1 to 2 μB too high where those are about 2 μB or less. Plain r²SCAN also gives moments, small or large, to many metals that have no magnetic order."], "caution": "Some of these results are doubtful; see the notes after them.", "values": {"magnetic_order": "antiferromagnetic", "kind_of_order_is_decided_in_this_method": true, "net_moment_μB_per_formula_unit": 0.0, "site_moments_μB": {"Fe": [2.59, -2.59], "Al": [0.04, -0.04]}, "list_of_orders_from_another_structure_or_filling": [{"order": "the ground state's order (spins opposed in none of the Fe–Fe pairs at 2.75 Å and all at 7.65 Å)", "energy_meV_per_magnetic_atom": -7.7}, {"order": "parallel spins", "energy_meV_per_magnetic_atom": 0}, {"order": "spins opposed in half of the Fe–Fe pairs at 2.75 Å and none at 7.65 Å", "energy_meV_per_magnetic_atom": 98}, {"order": "spins opposed in all of the Fe–Fe pairs at 2.75 Å and none at 7.65 Å", "energy_meV_per_magnetic_atom": 177}]}, "structure": {"cell": {"a": 2.746, "c": 7.655}, "sites": [["Ti", "1a", 0, 0, 0], ["Fe", "1b", 0, 0, 0.5], ["Al", "2h", 0.5, 0.5, 0.2695]], "relaxed_in": "r²SCAN", "starting_structure": "a calculated one from the Alexandria database"}, "ground_state": {"method": "r²SCAN", "program": "dft", "energy_above_hull_meV_per_atom": 68}, "notes_on_the_results": {"notes": ["By their coarse meshes of k-points, the list's energies can be several meV off.", "The runs in the list of orders had another structure, spin state or filling of the orbitals than the ground state, so their energies don't measure the coupling of its spins.", "Spins are parallel out to 6.14 Å, and opposed in all of the Fe–Fe pairs at 7.65 Å and in none at 7.77 Å. The spins form alternating (001) layers, 7.7 Å apart.", "This is the lowest state found from 32 collinear starts. The list's distances and energies, per Fe, are from rougher runs with fewer k-points, on one structure close to the final one. With the two compared states relaxed and with the full k-points, this state lies 5.5 meV per Fe below parallel spins.", "Parallel spins gain 151 meV per Fe when they are relaxed from the opposed order's symmetrised structure and larger moments. That shifts atoms by up to 0.20 Å, and the gain includes any tilts or other moves that come with it. The comparison of the orders is with that state."]}}